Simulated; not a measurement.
{"material": "Os(0001) on TiO₂(001) (anatase structure)", "family": "metal films on oxides and halides", "design": {"metal": "Os(0001)", "substrate": "anatase(001)"}, "interface": "Os(0001) on TiO₂(001) (anatase structure)", "metal_structure": "hcp", "model": "A clean film on a clean face, at 0 K. It is strained to a common cell with at least six of its atoms to a layer, and never to a smaller one or a multiple of that, even where the two lattices match, so it usually meets the face at many different sites. The work of adhesion is the work to part them, or twice the metal's surface energy if that is less. The contact angle follows from it by the Young–Dupré equation.", "method": "r²SCAN+rVV10 with PAW at 450 eV, in the DFT code. The learned potential PET-MAD searched for the face's reconstruction and the film's placing, and DFT relaxed the lowest that it found, with the ceramic's lower half held and the film's outer layers rigid. There is no dipole correction. Each material's crystal and surface energy, and an insulator's band edges, were calculated once beforehand, and aren't among this design's timed runs.", "check_against_measurements": {"summary": "The work of adhesion was compared with published wetting, mostly read at second hand (Harding 1970, Ogino 1973, Li 1992, Gladkikh 2015, and others). Nearly all is of liquid drops, whose works were divided by 0.78, the median ratio of the liquids' measured tensions to the calculated surface energies. On 46 pairs, changes were 0.73 J/m² off, against 0.84 for predicting none, but changes of substrate alone were no better than predicting none, and Fe, Co and Ni on silica came out about 1 J/m² too low. So the least change is supported only for a change of metal. A single contact angle, fitted to all pairs, does better, at 0.60. Pairs that reacted in the laboratory were left out, though some are allowed here, such as Ti on MgO. The angle was not scored, and the height and the barrier are unchecked. Three pairs that were found later, on Y₂O₃ and BaTiO₃, were missed by 0.4 to 0.6 J/m², and leave those figures nearly as they are. Only 16 of the listed crystals were compared, so the rest are unchecked, as are films of Sb, Bi and compounds.", "properties": {"work of adhesion": {"bar": "missed, with an error in a change of 0.73 J/m² where at most 0.45 was allowed, and 73% of signs right where 80% were needed", "least_change_taken_as_resolved": "0.8 J/m²"}}, "failed": {"a work of adhesion's change between two substrates": "an error in a change of 0.68 J/m², against a bar of 0.45 and 0.60 for predicting no change"}}, "known_limit": "The work to part is the strained film's, while the metal's surface energy is the unstrained one. The contact angle, the cap on the work of adhesion and any interface energy therefore mix the two, and may be biased where the strain changes the film's area by over 5%, as it does in this cell. The size of that bias wasn't calculated.", "warnings": ["A barrier below about 1 eV may be no barrier at all, since r²SCAN's Fermi level stops near its own conduction edge, which lies up to 0.8 eV below HSE06's.", "There is no Hubbard U, and no spin unless the metal is a magnet, so electrons that pass to the oxide's cations are poorly described."], "work_of_adhesion_J_per_m2": 1.29, "work_to_part_J_per_m2": 1.29, "work_to_part_before_sides_relax_J_per_m2": 1.84, "work_to_part_by_PET_MAD_J_per_m2": 0.94, "given_back_as_sides_relax_J_per_m2": {"film": 0.15, "ceramic": 0.4}, "contact_angle_degrees": 130, "metal_surface_energy_J_per_m2": 3.64, "ceramic_surface_energy_mean_of_both_faces_J_per_m2": 1.35, "first_layer_above_highest_ceramic_atom_angstrom": 2.02, "first_layer_to_nearest_ceramic_atom": {"Os–O": {"least_angstrom": 2.09, "mean_angstrom": 2.65, "film_atoms": 12, "film_atoms_near_the_least": 5, "near_means_within_angstrom": 0.35}, "Os–Ti": {"least_angstrom": 2.67, "mean_angstrom": 3.04, "film_atoms": 12, "film_atoms_near_the_least": 5, "near_means_within_angstrom": 0.35}}, "in_the_top_angstrom_of_a_cell_of_the_bare_face": "2 O and 1 Ti", "area_angstrom2": 71.3, "film_principal_strains": [-0.0222, -0.0591], "angle_as_laid_between_film_shortest_in_plane_bond_and_face_shortest_repeat_degrees": 14.0, "k_mesh": [5, 2, 1], "electron_barrier_with_HSE06_edges_eV": 0.58, "ceramic_HSE06_gap_on_its_mesh_eV": 3.67, "barrier_range_over_the_middle_atoms_eV": 0.29, "barrier_definition": "The bulk's HSE06 conduction edge, lined up on the electrostatic potential at the slab's middle atoms, less the slab's r²SCAN+rVV10 Fermi level. The range is the span of those atoms' line-ups. That span is between single sites of a thin, relaxed slab, and isn't the mean's error. In 173 test designs the innermost atoms alone moved the mean by at most about 0.25 eV.", "bulk_HSE06_and_r2SCAN_edges_seconds_on_16_CPUs": 140, "structure_relaxed_by_PET_MAD": {"cell_angstrom": [[3.776, 3.776, 0.0], [-7.551, 11.327, 0.0], [0.0, 0.0, 27.858]], "elements": ["O", "O", "O", "O", "O", "Ti", "Ti", "Ti", "Ti", "Ti", "O", "O", "O", "O", "O", "O", "O", "O", "O", "O", "Ti", "Ti", "Ti", "Ti", "Ti", "O", "O", "O", "O", "O", "O", "O", "O", "O", "O", "Ti", "Ti", "Ti", "Ti", "Ti", "O", "O", "O", "O", "O", "O", "O", "O", "O", "O", "Ti", "Ti", "Ti", "Ti", "Ti", "O", "O", "O", "O", "O", "Os", "Os", "Os", "Os", "Os", "Os", "Os", "Os", "Os", "Os", "Os", "Os", "Os", "Os", "Os", "Os", "Os", "Os", "Os", "Os", "Os", "Os", "Os", "Os", "Os", "Os", "Os", "Os", "Os", "Os", "Os", "Os", "Os", "Os", "Os", "Os", "Os", "Os", "Os", "Os", "Os", "Os", "Os", "Os", "Os", "Os", "Os", "Os"], "positions_angstrom": [[-3.775, 9.238, 5.5], [-3.775, 13.013, 5.5], [0.001, 1.686, 5.5], [0.001, 5.462, 5.5], [0.001, 9.238, 5.5], [-3.775, 7.588, 6.056], [-3.775, 11.364, 6.056], [0.001, 0.037, 6.056], [0.001, 3.813, 6.056], [0.001, 7.588, 6.056], [-1.887, 7.357, 6.418], [-1.887, 11.133, 6.418], [-5.663, 11.133, 6.418], [1.888, 3.582, 6.418], [-1.887, 3.582, 6.418], [-3.775, 7.643, 7.98], [-3.775, 11.419, 7.98], [0.0, 0.092, 7.98], [0.0, 3.867, 7.98], [0.0, 7.643, 7.98], [-1.887, 7.518, 8.373], [-1.887, 11.294, 8.373], [-5.662, 11.294, 8.373], [1.889, 3.743, 8.373], [-1.887, 3.743, 8.373], [-1.888, 9.439, 8.784], [-5.664, 9.439, 8.784], [1.888, 1.888, 8.784], [1.888, 5.664, 8.784], [-1.888, 5.664, 8.784], [-1.84, 7.542, 10.368], [-1.904, 11.318, 10.384], [-5.665, 11.316, 10.346], [1.862, 3.76, 10.392], [-1.85, 3.778, 10.38], [-1.886, 9.426, 10.752], [-5.66, 9.443, 10.737], [-5.692, 13.202, 10.747], [1.892, 5.674, 10.768], [-1.815, 5.669, 10.772], [-3.786, 9.401, 11.162], [-3.788, 13.203, 11.152], [-0.009, 1.82, 11.214], [0.038, 5.656, 11.218], [-3.739, 5.686, 11.164], [-1.924, 9.357, 12.69], [-5.658, 9.622, 12.716], [-5.67, 12.947, 12.734], [1.912, 5.8, 12.767], [-1.82, 5.75, 12.782], [-3.793, 9.445, 13.138], [-3.773, 13.145, 13.086], [0.028, 1.76, 13.201], [0.068, 5.504, 13.254], [-3.771, 5.766, 13.076], [-4.078, 7.577, 13.65], [-3.575, 11.355, 13.658], [-3.948, 14.948, 13.669], [0.306, 3.7, 13.574], [-0.011, 7.863, 13.81], [1.628, 10.49, 15.874], [2.238, 8.005, 15.891], [-4.718, 16.832, 15.865], [-2.147, 16.198, 15.829], [-1.539, 13.659, 15.828], [-0.834, 11.17, 15.726], [-0.28, 8.567, 15.756], [4.138, 9.885, 15.873], [-2.845, 18.689, 15.704], [-4.023, 14.367, 15.698], [0.348, 15.509, 15.717], [1.015, 13.026, 15.858], [0.541, 11.582, 17.963], [1.164, 9.058, 17.971], [1.813, 6.549, 18.05], [-3.218, 17.248, 17.946], [-2.607, 14.732, 17.959], [-1.97, 12.201, 17.911], [-1.321, 9.711, 17.969], [3.058, 10.959, 18.017], [3.709, 8.43, 17.957], [-5.126, 15.334, 17.947], [-0.684, 16.626, 17.914], [-0.082, 14.106, 17.951], [1.606, 10.527, 20.203], [2.235, 8.01, 20.203], [-4.687, 16.82, 20.203], [-2.17, 16.19, 20.203], [-1.54, 13.673, 20.203], [-0.911, 11.156, 20.203], [-0.282, 8.639, 20.203], [4.123, 9.898, 20.203], [-2.799, 18.708, 20.203], [-4.058, 14.302, 20.203], [0.347, 15.561, 20.203], [0.977, 13.044, 20.203], [0.557, 11.576, 22.358], [1.186, 9.059, 22.358], [1.816, 6.542, 22.358], [-3.219, 17.239, 22.358], [-2.589, 14.722, 22.358], [-1.96, 12.205, 22.358], [-1.331, 9.688, 22.358], [3.074, 10.946, 22.358], [3.704, 8.429, 22.358], [-5.106, 15.351, 22.358], [-0.702, 16.61, 22.358], [-0.072, 14.093, 22.358]]}, "structure_relaxed_by_DFT": {"cell_angstrom": [[3.776, 3.776, 0.0], [-7.551, 11.327, 0.0], [0.0, 0.0, 27.858]], "elements": ["O", "O", "O", "O", "O", "Ti", "Ti", "Ti", "Ti", "Ti", "O", "O", "O", "O", "O", "O", "O", "O", "O", "O", "Ti", "Ti", "Ti", "Ti", "Ti", "O", "O", "O", "O", "O", "O", "O", "O", "O", "O", "Ti", "Ti", "Ti", "Ti", "Ti", "O", "O", "O", "O", "O", "O", "O", "O", "O", "O", "Ti", "Ti", "Ti", "Ti", "Ti", "O", "O", "O", "O", "O", "Os", "Os", "Os", "Os", "Os", "Os", "Os", "Os", "Os", "Os", "Os", "Os", "Os", "Os", "Os", "Os", "Os", "Os", "Os", "Os", "Os", "Os", "Os", "Os", "Os", "Os", "Os", "Os", "Os", "Os", "Os", "Os", "Os", "Os", "Os", "Os", "Os", "Os", "Os", "Os", "Os", "Os", "Os", "Os", "Os", "Os", "Os", "Os"], "positions_angstrom": [[-3.775, 9.238, 5.5], [-3.775, 13.013, 5.5], [0.001, 1.686, 5.5], [0.001, 5.462, 5.5], [0.001, 9.238, 5.5], [-3.775, 7.588, 6.056], [-3.775, 11.364, 6.056], [0.001, 0.037, 6.056], [0.001, 3.813, 6.056], [0.001, 7.588, 6.056], [-1.887, 7.357, 6.418], [-1.887, 11.133, 6.418], [-5.663, 11.133, 6.418], [1.888, 3.582, 6.418], [-1.887, 3.582, 6.418], [-3.775, 7.643, 7.98], [-3.775, 11.419, 7.98], [0.0, 0.092, 7.98], [0.0, 3.867, 7.98], [0.0, 7.643, 7.98], [-1.887, 7.518, 8.373], [-1.887, 11.294, 8.373], [-5.662, 11.294, 8.373], [1.889, 3.743, 8.373], [-1.887, 3.743, 8.373], [-1.888, 9.439, 8.784], [-5.664, 9.439, 8.784], [1.888, 1.888, 8.784], [1.888, 5.664, 8.784], [-1.888, 5.664, 8.784], [-1.857, 7.544, 10.357], [-1.914, 11.32, 10.374], [-5.676, 11.316, 10.342], [1.849, 3.759, 10.384], [-1.866, 3.778, 10.368], [-1.911, 9.426, 10.761], [-5.65, 9.44, 10.755], [-5.731, 13.198, 10.765], [1.87, 5.668, 10.776], [-1.821, 5.664, 10.779], [-3.794, 9.405, 11.158], [-3.8, 13.202, 11.157], [-0.024, 1.826, 11.205], [0.017, 5.664, 11.205], [-3.755, 5.69, 11.165], [-1.937, 9.351, 12.691], [-5.658, 9.602, 12.727], [-5.698, 12.974, 12.75], [1.895, 5.813, 12.749], [-1.84, 5.75, 12.786], [-3.783, 9.447, 13.184], [-3.784, 13.156, 13.052], [-0.01, 1.785, 13.232], [0.057, 5.572, 13.29], [-3.777, 5.756, 13.063], [-4.103, 7.556, 13.658], [-3.599, 11.368, 13.655], [-3.949, 14.944, 13.657], [0.276, 3.733, 13.626], [-0.052, 7.836, 13.782], [1.634, 10.492, 15.866], [2.241, 8.001, 15.896], [-4.698, 16.827, 15.877], [-2.152, 16.196, 15.844], [-1.529, 13.655, 15.843], [-0.846, 11.156, 15.719], [-0.277, 8.565, 15.724], [4.137, 9.857, 15.891], [-2.841, 18.681, 15.692], [-4.028, 14.351, 15.697], [0.35, 15.519, 15.717], [1.007, 13.028, 15.862], [0.56, 11.582, 17.966], [1.181, 9.059, 17.971], [1.826, 6.538, 18.042], [-3.205, 17.224, 17.962], [-2.585, 14.717, 17.963], [-1.955, 12.202, 17.934], [-1.328, 9.688, 17.979], [3.066, 10.944, 18.008], [3.718, 8.424, 17.966], [-5.106, 15.338, 17.973], [-0.686, 16.61, 17.928], [-0.077, 14.085, 17.964], [1.617, 10.515, 20.171], [2.246, 7.998, 20.171], [-4.676, 16.808, 20.171], [-2.158, 16.178, 20.171], [-1.529, 13.661, 20.171], [-0.9, 11.144, 20.171], [-0.271, 8.627, 20.171], [4.134, 9.886, 20.171], [-2.788, 18.695, 20.171], [-4.046, 14.29, 20.171], [0.359, 15.549, 20.171], [0.988, 13.032, 20.171], [0.568, 11.564, 22.327], [1.198, 9.046, 22.327], [1.827, 6.529, 22.327], [-3.207, 17.227, 22.327], [-2.578, 14.71, 22.327], [-1.949, 12.193, 22.327], [-1.319, 9.676, 22.327], [3.086, 10.934, 22.327], [3.715, 8.417, 22.327], [-5.095, 15.339, 22.327], [-0.69, 16.598, 22.327], [-0.061, 14.081, 22.327]]}, "run_times": ["search of a film's placings with PET-MAD (108 atoms): 138 s on 16 vCPUs (AMD EPYC).", "r²SCAN+rVV10 relaxation of a slab, 5 runs (48 to 108 atoms): 48 to 223 s each on 16 vCPUs (AMD EPYC, Intel Xeon).", "r²SCAN+rVV10 levels of a slab (108 atoms): 114 s on 16 vCPUs (AMD EPYC)."]}